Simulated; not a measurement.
{"formula": "As2Se2S", "space_group": "C2/m", "property": "point defect", "of": {"defect": "interstitial S"}, "method": {"name": "r²SCAN+rVV10 supercell at one k-point, searched from several starting structures in PBEsol, corrected for its size, and set against HSE06's band edges", "program": "VASP 6.6.1, with our DFT code for the band edges and the permittivity, and pydefect 0.10.1 for the correction", "known_error": "This sort of defect wasn't checked systematically, but donors' levels deeper than 0.1 eV were 0.4 eV from measured ones on average, and anion vacancies' 0.6 eV; formation energies were 0.5 eV off for Schottky and Frenkel pairs, nearly all in halides, and a like calculation of neutral oxygen vacancies was 0.8 eV off."}, "notes": ["Charges from 0 to −2 were calculated, in a supercell of 50 atoms whose images lie 9.5 Å apart. There, at one mean-value k-point, away from Γ, VASP relaxed nine defect structures with PBEsol, and then, with r²SCAN+rVV10, the best at each charge that the defect held. A relaxation stops, often at its first step in the second functional, once it is predicted to gain under 4 meV more in the first or 8 meV in the second, and that gain is counted. One that runs out of steps may have up to 50 meV left. The size correction (after Kumagai and Oba) uses a static permittivity of 11 to 180 by axis."], "caution": "Some of these results are doubtful; see the notes after them.", "structure": {"cell": {"a": 13.73, "b": 3.672, "c": 9.455, "beta": 95.85}, "sites": [["As", "4i", 0.1076, 0, 0.4223], ["As", "4i", 0.2938, 0, 0.8689], ["Se", "4i", 0.2672, 0, 0.3302], ["Se", "4i", 0.4758, 0, 0.7204], ["S", "4i", 0.1431, 0, 0.9568]], "relaxed_in": "r²SCAN+rVV10", "starting_structure": "a calculated one, made by putting other elements into a structure from the Materials Project or the Crystallography Open Database and relaxing it with the learned potential PET-OMat"}, "values": {"host_band_gap_eV": 1.11, "stable_charges": [0, -2], "further_charges_may_be_stable": true, "transition_levels": [{"charges": "0/-2", "above_valence_band_eV": 0.97, "below_conduction_band_eV": 0.14}], "formation_energy_with_fermi_level_at_valence_band_top_eV": {"0": 0.84, "-2": 2.77}, "formation_energy_with_fermi_level_in_mid_gap_eV": 0.84, "growth_for_these_energies": {"favours_the_defect": "most", "chemical_potentials_from_elements_at_0_K_eV": {"S": -0.08}, "in_equilibrium_with": ["the phases into which the crystal would decompose, in its place", "elemental Se", "solid As₂Se₃ from the Materials Project", "solid As₂SeS₂ from our own calculations"]}, "opposite_growth": {"chemical_potentials_from_elements_at_0_K_eV": {"S": -0.28}, "in_equilibrium_with": ["the phases into which the crystal would decompose, in its place", "solid As₂Se₃ from the Materials Project", "solid As₂SeS₂ from our own calculations", "solid As₄S₄ from the Materials Project"], "adds_to_formation_energy_eV": 0.2}}, "ground_state": {"method": "r²SCAN+rVV10", "program": "our DFT code", "energy_above_hull_meV_per_atom": 36, "magnetic_order": "none"}, "notes_on_the_results": {"notes": ["Aligned by the mean electrostatic potential, HSE06's valence-band top lies 0.15 eV below r²SCAN+rVV10's, and its conduction-band bottom 0.18 eV above r²SCAN+rVV10's, whose gap is 0.77 eV with the supercell's settings. Unless it is said below, a deep level stays put while those edges move, so its depth changes by that edge's shift.", "The level (0/−2) is where those two charges cross, but the charge −1 may be stable between them, since not every starting structure settled in the search for a distortion that traps its hole. The charge of 0 may not be stable at all, since the state at a charge of −1 may lie lower.", "At a charge of −2, it has 2 As at 2.29 to 2.33 Å and 2 S at 2.72 Å, and 2 As atoms have moved 0.9 to 1.0 Å towards it. At a charge of 0, it has 1 Se at 2.15 Å and 1 As at 2.36 Å, and one Se atom has moved 0.8 Å away from it.", "These energies put the crystal 36 meV per atom above its competing phases of other formulas, so it is taken as level with them, which narrows the chemical potentials' range or fixes them. From its element at 0 K, whatever else that would form, it costs 0.08 eV less.", "At a charge of −2 at least one starting structure didn't settle, or rearranged the whole cell, and is left out. No run was made at a positive charge, since the search stops where PBEsol shows no level of the defect's own for more holes, so such a state isn't ruled out. Not every starting structure settled in the search for a distortion that traps a hole at a charge of −2, so a lower state at a charge of −1 may have been missed.", "These further numbers aren't settled. With a calculated band mass of 0.48 free-electron masses, a hydrogen-like model would bind the hole at a charge of −1 by roughly 0.013 eV.", "The level (0/−2) lies inside r²SCAN's own conduction band, and would leave the gap if it moved with that edge to HSE06's. Only its likeliest places were calculated, so a lower one may have been missed. Only the nearest neighbours are listed, so longer bonds may be left out.", "The remaining notes are on the crystal's structure and ground state.", "Another structure of this formula, one from our own calculations in space group P1, whose strongest bonds, judged by their lengths, form layers, lies 34 meV per atom below the crystal.", "At its size, the gap in r²SCAN+rVV10 is typically 20 to 40% too narrow, by our tests, and can be under half the real one."]}, "run_times": {"this_property": ["Our DFT code, r²SCAN single point, 2 runs (10 atoms): 9 s (40 k-points) and 16 s (160 k-points) on 4 vCPUs (AMD EPYC).", "Our DFT code, r²SCAN single point with band energies (10 atoms, 108 k-points, bands at 159 k-points): 14 s on 16 vCPUs (AMD EPYC).", "Our DFT code, r²SCAN single point with band energies, 4 runs (10 atoms): from 14 s (108 k-points, bands at 20 k-points) to 19 s (96 k-points, bands at 4 k-points) on 4 vCPUs (AMD EPYC), summing to 66 s.", "Our DFT code, HSE06 single point with band energies (10 atoms, 81 k-points, bands at 10 k-points): 3.9 min on 16 vCPUs (AMD EPYC).", "Our DFT code, r²SCAN DFPT Γ-point phonons, permittivity and Born charges with their ground state (10 atoms, 108 k-points, 525-point k-mesh for the density and further k-points of its own for the field's response): 4.3 min on 16 vCPUs (AMD EPYC).", "Our DFT code, r²SCAN DFPT Γ-point phonons with their ground state (10 atoms, 432 k-points): 2.0 min on 16 vCPUs (AMD EPYC).", "pydefect, finite-size charge corrections, 5 runs: 3 to 4 s each on 4 vCPUs (AMD EPYC), summing to 18 s.", "Its runs, timed or not, include those on the perfect crystal, and any on an element, but not those behind its hull of competing phases."]}}